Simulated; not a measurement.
{"formula": "LaInGe", "space_group": "Cmcm", "property": "optical response and colour of a metal", "method": {"name": "r²SCAN", "program": "dft", "known_error": "In our tests on 21 metals, its reflectance near 633 nm missed the measured one by 4 percentage points in the median, but by 19 to 28 in copper, TiN and AuAl₂, and in an earlier test by 38 in VN."}, "notes": ["The spectrum is that of independent particles, without local fields or spin–orbit coupling. The free electrons' damping isn't calculated, but taken as 0.1 eV. The transitions between bands are smeared by 0.1 eV, and their lifetimes, which would smooth peaks and dips, are left out.", "A reflectance is a flat surface's at normal incidence, and the colour is that of its mirror reflection in daylight. They and ε are means over polarisations. The film is free-standing and has that mean ε, and the sunlight is AM1.5G. The sphere is far smaller than the wavelength, and a value for a range is a mean over photon energy.", "r²SCAN misplaces the f levels of La, so the transitions from or to them are unreliable.", "The lowest plasmon is taken as the first energy at which ε₁ rises through zero with an ε₂ under 2, or under 5 if that zero is sharp. The strongest peak of energy loss can lie far higher. Over 8 eV ε₁ often grazes zero, so the plasmon can be many eV wide, and another zero could have counted. Its energy hasn't been tested against measurement."], "structure": {"cell": {"a": 4.433, "b": 12.359, "c": 6.095}, "sites": [["La", "4c", 0, 0.1514, 0.25], ["In", "4c", 0, 0.4465, 0.25], ["Ge", "4c", 0, 0.8209, 0.25]], "relaxed_in": "r²SCAN", "starting_structure": "a calculated one from the Alexandria database"}, "values": {"unscreened_plasma_energy_of_free_electrons_eV": 2.84, "least_unscreened_plasma_energy_over_polarisations_eV": 2.51, "polarisation_of_plasmon_and_onset": "along c", "lowest_plasmon_eV": 12.99, "interband_onset_eV": null, "reflectance_percent": {"450 nm": 53, "550 nm": 51, "633 nm": 50, "650 nm": 50}, "permittivity_at_633_nm": {"ε1": 7.3, "ε2": 21}, "interband_ε2": {"0.5 eV": 38, "0.75 eV": 20, "1 eV": 18, "1.25 eV": 17, "1.5 eV": 22, "2 eV": 20, "3 eV": 17, "5 eV": 8.0}, "colour_CIELAB": {"L*": 76, "a*": 0, "b*": -2, "C*": 2}, "sunlight_absorbed_by_an_opaque_piece_percent": 49, "daylight_through_a_10_nm_film_percent": 22, "width_of_hyperbolic_range_eV": 0.0, "absorption_of_a_small_sphere_in_water_um2_per_um3": {"400 to 700 nm": 13, "700 to 1350 nm": 4.8}, "mean_interband_ε2_from_800_to_2500_nm": 22}, "ground_state": {"method": "r²SCAN", "program": "dft", "energy_above_hull_meV_per_atom": 20, "magnetic_order": "none"}, "notes_on_the_results": {"notes": ["The free electrons' plasma energy is 2.84 eV (2.8 along a, 2.5 along b and 3.2 along c). The plasmon is given for light polarised along c, where the crystal conducts best. That polarisation's ε₁ first rises through zero at 1.06 eV, but with an ε₂ of 16 that is too damped to count as a plasmon. The lowest zero that is sharp, or has little loss, is the plasmon at 12.99 eV.", "Up to 8 eV, the mean ε₂ of the transitions between bands has local peaks of 40 at 0.5 eV and 22 at 1.6 eV. For light polarised along c, the ε₂ of the transitions between bands is already over 1 at 0.3 eV, the lowest energy that is looked at, so no onset is given. A clear window, in which it stays under 1 just above the plasmon, is looked for only where the plasmon lies under 5 eV.", "At 633 nm, depending on the polarisation, it reflects 51% along a, 47% along b and 52% along c, a contrast of 5 points.", "The absorption of a small sphere of it in water has no strong, clear peak between 0.5 and 5 eV, but rises to 67 μm² per μm³ by 5 eV. The sphere's plasmon needs ε₁ near −3.5 and a small ε₂.", "From 2.18 eV to 3.34 eV, ε₁ is negative for one polarisation and positive for another, and that is the widest of several such stretches. But to count as hyperbolic it has to be larger in size than ε₂ in both, and no such range is 0.05 eV wide. Within that stretch it comes nearest at 2.66 eV, where ε is 4.3 + 24i along a, 4.5 + 18i along b and −3.8 + 16i along c."]}, "run_times": {"this_property": ["r²SCAN single point with independent-particle optics (6 atoms, 360 k-points, 180-point k-mesh for the optics, 109 bands, k·p interpolation between the k-points): 2.2 min on 4 vCPUs (Intel Xeon)."]}}